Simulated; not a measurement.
{"formula": "HgCdGeO4", "space_group": "Cmcm", "property": "spin–orbit splittings at the band edges", "method": {"name": "r²SCAN with spin–orbit coupling", "program": "dft", "known_error": "In our tests on 11 semiconductors with no atom heavier than tellurium, r²SCAN's split-off energies were typically 5% under the measured ones (in Carrier and Wei, arXiv:cond-mat/0403409), while its gaps are usually too narrow, and its spin splittings have had only one test against measurement (Sakano et al., arXiv:1205.3005)."}, "notes": ["The bands, and so the gap, were made self-consistent with spin–orbit coupling, with no atom moved.", "The crystal has an inversion, which with time reversal keeps every level twofold, so no band's spins are split.", "Coordinates of k are in the reciprocal axes of the conventional cell.", "The remaining notes are on the crystal's structure and ground state.", "The gap of an oxide of Zn, Cd, In or tetravalent Sn in r²SCAN is often half the real one."], "values": {"r²SCAN_gap_without_the_coupling_eV": 1.24, "r²SCAN_gap_with_the_coupling_eV": 1.25, "valence_top_at": "zone-boundary point k = (0, 1, 0)", "conduction_bottom_at": "Γ", "valence_spin_splitting_meV": 0, "valence_spin_splitting_coefficient_α_eV_Å": 0, "conduction_spin_splitting_meV": 0, "conduction_spin_splitting_coefficient_α_eV_Å": 0}, "structure": {"cell": {"a": 5.908, "b": 9.541, "c": 6.749}, "sites": [["Hg", "4c", 0, 0.3049, 0.25], ["Cd", "4a", 0, 0, 0], ["Ge", "4c", 0, 0.64, 0.25], ["O", "8f", 0, 0.2436, 0.548], ["O", "8g", 0.2386, 0.5288, 0.25]], "relaxed_in": "r²SCAN", "starting_structure": "a calculated one from the Alexandria database"}, "ground_state": {"method": "r²SCAN", "program": "dft", "energy_above_hull_meV_per_atom": 13, "magnetic_order": "none"}, "notes_on_the_results": {"notes": ["Without the coupling, neither edge is a threefold level that lies clear of the other bands, so no split-off energy is given."]}, "run_times": {"this_property": ["r²SCAN+SOC single point with band energies (14 atoms, 48 k-points, with a search for the band edges over many further k-points): 22 s on 16 vCPUs (Intel Xeon)."]}}